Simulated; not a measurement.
{"series": "H on O's site in different crystals, at a charge of −1, as a scatterer of heat", "what_changes": "the host, in order of its own conductivity", "about": "These values are gathered from the members' own records, and the series may have further members that aren't given here. A pair of members is compared in the methods that have both. The methods disagree on it if two put it in opposite orders, each by more than any stated margin, and it's otherwise too close to tell if one is within that margin. Signs are counted likewise. A percentage is null where the mean size is within the margin. Agreement between methods doesn't show that they're right.", "quantities": [{"quantity": "the thermal resistivity that 1e20 defects per cm³ add at 300 K, in m K/kW", "methods_and_checks": ["Each value is from VASP's force constants in that method, our T-matrix for one defect, and phono3py's Boltzmann equation, with our own sum over the three lowest branches. HSE06 and PBEsol take part of their force constants from r²SCAN, so the three aren't independent. Scattering by free carriers is left out, and for dopants that give them the measured added resistivity is typically four times r²SCAN's. For other impurities r²SCAN's is typically off by a factor of 1.6, either way. Both missed our pass mark of 1.5. Defects nearly always lower the conductivity, so the tally of signs says little here."], "members": [{"member": "monoclinic ZrO2", "note": "It's rough in PBEsol, for a reason that its own record gives. It's at 4e (0.4302, 0.1654, 0.6567).", "r²SCAN": 15.4, "HSE06": 15.1, "PBEsol": 16.3}, {"member": "monoclinic HfO2", "note": "It's rough in HSE06 and PBEsol, for a reason that its own record gives. It's at 4e (0.4295, 0.1655, 0.6568). In r²SCAN the guest has moved 0.5 Å off the site of the O that it replaces, so it isn't a plain substitution.", "r²SCAN": 23.0, "HSE06": 25.0, "PBEsol": 21.9}, {"member": "Al2O3", "note": "In r²SCAN the guest has moved 1.8 Å off the site of the O that it replaces, so it isn't a plain substitution, and is more like an interstitial beside a vacancy.", "r²SCAN": 7.91, "HSE06": 8.13, "PBEsol": 8.12}, {"member": "BeO", "note": "In r²SCAN the guest has moved 1.7 Å off the site of the O that it replaces, so it isn't a plain substitution, and is more like an interstitial beside a vacancy.", "r²SCAN": 3.91, "HSE06": 3.53, "PBEsol": 3.34}], "agreement": {"all methods": {"on_each_member's_sign": {"agree": 4, "disagree": 0}, "on_each_pair's_order": {"agree": 6, "disagree": 0}}, "HSE06 against r²SCAN": {"on_each_member's_sign": {"agree": 4, "disagree": 0}, "on_each_pair's_order": {"agree": 6, "disagree": 0}, "mean_difference": 0.385, "mean_absolute_difference_as_percent_of_the_mean_size": 5.8, "mean_absolute_difference_in_changes_between_members_as_percent_of_their_mean_size": 11.8}, "PBEsol against r²SCAN": {"on_each_member's_sign": {"agree": 4, "disagree": 0}, "on_each_pair's_order": {"agree": 6, "disagree": 0}, "mean_difference": -0.14, "mean_absolute_difference_as_percent_of_the_mean_size": 5.5, "mean_absolute_difference_in_changes_between_members_as_percent_of_their_mean_size": 10.5}}}, {"quantity": "the fall in the conductivity, as a mean over directions, at 300 K with 1e20 defects per cm³, in per cent", "methods_and_checks": ["Each value is from VASP's force constants in that method, our T-matrix for one defect, and phono3py's Boltzmann equation, with our own sum over the three lowest branches. HSE06 and PBEsol take part of their force constants from r²SCAN, so the three aren't independent. Scattering by free carriers is left out, and for dopants that give them the measured added resistivity is typically four times r²SCAN's. For other impurities r²SCAN's is typically off by a factor of 1.6, either way. Both missed our pass mark of 1.5. Defects nearly always lower the conductivity, so the tally of signs says little here."], "members": [{"member": "monoclinic ZrO2", "note": "It's rough in PBEsol, for a reason that its own record gives. It's at 4e (0.4302, 0.1654, 0.6567).", "r²SCAN": 14.3, "HSE06": 13.9, "PBEsol": 15.1}, {"member": "monoclinic HfO2", "note": "It's rough in HSE06 and PBEsol, for a reason that its own record gives. It's at 4e (0.4295, 0.1655, 0.6568). In r²SCAN the guest has moved 0.5 Å off the site of the O that it replaces, so it isn't a plain substitution.", "r²SCAN": 23.1, "HSE06": 24.6, "PBEsol": 22.5}, {"member": "Al2O3", "note": "In r²SCAN the guest has moved 1.8 Å off the site of the O that it replaces, so it isn't a plain substitution, and is more like an interstitial beside a vacancy.", "r²SCAN": 23.5, "HSE06": 23.0, "PBEsol": 22.6}, {"member": "BeO", "note": "In r²SCAN the guest has moved 1.7 Å off the site of the O that it replaces, so it isn't a plain substitution, and is more like an interstitial beside a vacancy.", "r²SCAN": 57.6, "HSE06": 57.1, "PBEsol": 55.1}], "agreement": {"margin": 1.0, "all methods": {"on_each_member's_sign": {"agree": 4, "disagree": 0}, "on_each_pair's_order": {"agree": 5, "disagree": 0, "too_close_to_tell": 1}}, "HSE06 against r²SCAN": {"on_each_member's_sign": {"agree": 4, "disagree": 0}, "on_each_pair's_order": {"agree": 5, "disagree": 0, "too_close_to_tell": 1}, "mean_difference": 0.025, "mean_absolute_difference_as_percent_of_the_mean_size": 2.4, "mean_absolute_difference_in_changes_between_members_as_percent_of_their_mean_size": 4.7}, "PBEsol against r²SCAN": {"on_each_member's_sign": {"agree": 4, "disagree": 0}, "on_each_pair's_order": {"agree": 5, "disagree": 0, "too_close_to_tell": 1}, "mean_difference": -0.8, "mean_absolute_difference_as_percent_of_the_mean_size": 4.1, "mean_absolute_difference_in_changes_between_members_as_percent_of_their_mean_size": 7.8}}}, {"quantity": "the guest's mean stiffness against being moved alone, as a change in per cent from that of the atom that it replaces", "methods_and_checks": ["Each value is from VASP's force constants in that method, our T-matrix for one defect, and phono3py's Boltzmann equation, with our own sum over the three lowest branches. HSE06 and PBEsol take part of their force constants from r²SCAN, so the three aren't independent. Scattering by free carriers is left out, and for dopants that give them the measured added resistivity is typically four times r²SCAN's. For other impurities r²SCAN's is typically off by a factor of 1.6, either way. Both missed our pass mark of 1.5."], "members": [{"member": "monoclinic ZrO2", "note": "It's rough in PBEsol, for a reason that its own record gives. It's at 4e (0.4302, 0.1654, 0.6567).", "r²SCAN": -68.0, "HSE06": -68.0, "PBEsol": -68.0}, {"member": "monoclinic HfO2", "note": "It's rough in HSE06 and PBEsol, for a reason that its own record gives. It's at 4e (0.4295, 0.1655, 0.6568). In r²SCAN the guest has moved 0.5 Å off the site of the O that it replaces, so it isn't a plain substitution.", "r²SCAN": -71.0, "HSE06": -72.0, "PBEsol": -71.0}, {"member": "Al2O3", "note": "In r²SCAN the guest has moved 1.8 Å off the site of the O that it replaces, so it isn't a plain substitution, and is more like an interstitial beside a vacancy.", "r²SCAN": -53.0, "HSE06": -53.0, "PBEsol": -55.0}, {"member": "BeO", "note": "In r²SCAN the guest has moved 1.7 Å off the site of the O that it replaces, so it isn't a plain substitution, and is more like an interstitial beside a vacancy.", "r²SCAN": -38.0, "HSE06": -40.0, "PBEsol": -40.0}], "agreement": {"margin": 2.0, "all methods": {"on_each_member's_sign": {"agree": 4, "disagree": 0}, "on_each_pair's_order": {"agree": 6, "disagree": 0}}, "HSE06 against r²SCAN": {"on_each_member's_sign": {"agree": 4, "disagree": 0}, "on_each_pair's_order": {"agree": 6, "disagree": 0}, "mean_difference": -0.75, "mean_absolute_difference_as_percent_of_the_mean_size": 1.3, "mean_absolute_difference_in_changes_between_members_as_percent_of_their_mean_size": 6.1}, "PBEsol against r²SCAN": {"on_each_member's_sign": {"agree": 4, "disagree": 0}, "on_each_pair's_order": {"agree": 6, "disagree": 0}, "mean_difference": -1.0, "mean_absolute_difference_as_percent_of_the_mean_size": 1.7, "mean_absolute_difference_in_changes_between_members_as_percent_of_their_mean_size": 7.0}}}]}